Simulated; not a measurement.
{"formula": "YSc3O6", "space_group": "Ia-3", "property": "point defect", "of": {"defect": "Sc on Y's site"}, "method": {"name": "r²SCAN supercell at one k-point, searched from several starting structures in PBEsol, corrected for its size, and set against HSE06's band edges, with the energies of the states that are stable or nearly so from a larger supercell of 160 atoms", "program": "VASP 6.6.1, with our DFT code for the band edges and the permittivity, and pydefect 0.10.1 for the correction", "known_error": "This sort of defect wasn't checked systematically, but donors' levels deeper than 0.1 eV were 0.4 eV from measured ones on average, and anion vacancies' 0.6 eV; formation energies were 0.5 eV off for Schottky and Frenkel pairs, nearly all in halides, and a like calculation of neutral oxygen vacancies was 0.8 eV off; those tests had no larger supercell."}, "notes": ["Where Sc has a partly filled d or f shell, its levels are less sure, since r²SCAN misplaces such a shell.", "O₂ is taken as no richer than at 1000 K and 1 bar, and all else is at 0 K.", "An electron that might trap itself beside it wasn't sought. Only the nearest neighbours are listed, so longer bonds may be left out. HSE06 often makes so wide a gap too narrow, by a few tenths of an eV or, in the widest, by over 2 eV, so levels may lie further from one edge or both than is given, and one just inside the true gap may be missed. The edges' error also passes into the formation energies of charged states, and of those with a shallow or localised carrier.", "The remaining notes are on the crystal's structure and ground state.", "The gap in r²SCAN is typically 20 to 30% too narrow, by our tests."], "caution": "Some of these results are doubtful; see the notes after them.", "values": {"host_band_gap_eV": 5.41, "stable_charges": [0], "transition_levels": [], "formation_energy_with_fermi_level_at_valence_band_top_eV": {"0": -0.22}, "formation_energy_with_fermi_level_in_mid_gap_eV": -0.22, "growth_for_these_energies": {"favours_the_defect": "most", "chemical_potentials_from_elements_at_0_K_eV": {"Sc": -7.99, "Y": -8.04}, "in_equilibrium_with": ["the phases into which the crystal would decompose, in its place", "solid Sc₂O₃ from the Materials Project", "solid Y₃ScO₆ (structure by analogy)"]}}, "structure": {"cell": {"a": 10.032}, "sites": [["Y", "8a", 0, 0, 0], ["Sc", "24d", 0.2804, 0, 0.25], ["O", "48e", 0.1022, 0.1484, 0.6318]], "relaxed_in": "r²SCAN", "starting_structure": "an ordered model of a disordered alloy, made by putting other elements into a structure from the Materials Project or the Crystallography Open Database and relaxing it with the learned potential PET-OMat"}, "ground_state": {"method": "r²SCAN", "program": "our DFT code", "energy_above_hull_meV_per_atom": 33, "magnetic_order": "none"}, "notes_on_the_results": {"notes": ["Its formation energy is below zero at every Fermi level, so either the crystal takes up this defect in bulk, or a competing phase that would limit it isn't listed.", "Charges from +2 to −2 were calculated, in a supercell of 80 atoms whose images lie 10.0 Å apart. There, at one mean-value k-point, away from Γ, VASP relaxed 20 defect structures with PBEsol, and then, with r²SCAN, the best at each charge that the defect held. A relaxation stops, often at its first step in the second functional, once it is predicted to gain under 4 meV more in the first or 8 meV in the second, and that gain is counted. One that runs out of steps may have up to 50 meV left. The size correction (after Kumagai and Oba) uses a static permittivity of 17.1.", "Aligned by the mean electrostatic potential, HSE06's valence-band top lies 0.69 eV below r²SCAN's, and its conduction-band bottom 0.54 eV above r²SCAN's, whose gap is 4.19 eV with the supercell's settings. Unless it is said below, a deep level stays put while those edges move, so its depth changes by that edge's shift.", "With r²SCAN, VASP also relaxed the states that are stable or nearly so in a larger supercell, of 160 atoms whose images lie 14.2 Å apart, and corrected them likewise. That changed their energies by +0.03 eV at +2, −0.01 eV at +1 with the hole trapped and +0.01 eV at 0. The results include those changes, while the structures, the relaxation that follows a capture and any other state's energy are the first cell's. Counting from the valence-band top, the first cell alone gave (+1/0) at 0.46 eV. Not all of that is settled.", "At a charge of 0, it has 6 O at 2.13 Å, where Y had 6 O at 2.24 Å. At a charge of +1 the defect has the localised hole. 61% of its orbital is on one O, with 15% in all on two more O nearby. The first O's 4 bonds to Sc, of 2.10 to 2.22 Å, lengthen by between 0.03 and 0.31 Å. The O moves 0.21 Å relative to those neighbours.", "At a charge of +2 it or the atoms near it can rearrange, but the best such structure that was found misses being stable by 0.30 eV where it comes nearest: it has 6 O at 2.02 to 2.19 Å, where Y had 6 O at 2.24 Å, and lies 0.3 Å off the site, and one O atom has moved 1.4 Å off its site, and two O have formed a bond of 1.51 Å.", "These energies put the crystal 33 meV per atom above its competing phases of other formulas, so it is taken as level with them, which narrows the chemical potentials' range or fixes them.", "The following capture's numbers are only for information, and aren't settled, since the energy of one of its two charges isn't. At a charge of +1 the defect can capture an electron from the conduction-band bottom, which frees 4.93 eV. The atoms then move, by 1.9 amu^½ Å in mass-weighted distance, and give 1.09 eV to phonons, so the emission peaks at 3.83 eV. Of that relaxation, 0.32 eV is the correction for the cell's size, mostly for the ions' polarisation beyond it. The motion and its forces are only those within the cell. By the forces that set off that motion, the phonons' mean energy is 56 meV, and so the Huang–Rhys factor is 20. That makes the band 0.58 eV wide at half its height in the cold, and 0.65 eV at 300 K. The two states' parabolas cross 3.4 eV up, which is the classical barrier to capture without light. Any error in HSE06's gap passes into these energies.", "A hole traps itself beside it by 0.48 eV, and in the perfect crystal by 0.48 eV, so the defect hardly binds it, and the energy and levels at a charge of +1 aren't counted.", "These numbers aren't settled, and are only for information. With the Fermi level at the valence-band top, the formation energy came out at −0.40 eV at a charge of +2 and −0.70 eV at +1. A localised carrier's energy is from an orbital of the distorted cell without it, and moves with its band edge from r²SCAN to HSE06. Counted from the valence-band top, the runs put the level (+1/0) at 0.48 eV."]}, "run_times": {"this_property": ["Our DFT code, r²SCAN single point (40 atoms, 3×3×3 k-mesh): 6 s on 16 vCPUs (AMD EPYC).", "Our DFT code, HSE06 single point with band energies (40 atoms, 3×3×3 k-mesh, bands at 4 k-points): 2.9 min on 16 vCPUs (AMD EPYC).", "Our DFT code, r²SCAN single point with band energies (40 atoms, 32 k-points, bands at 4 k-points): 40 s on 4 vCPUs (Intel Xeon Platinum 8259CL).", "Our DFT code, r²SCAN DFPT Γ-point phonons, permittivity and Born charges with their ground state (40 atoms, 3×3×3 k-mesh, further k-points of its own for the field's response): 1.7 min on 16 vCPUs (AMD EPYC).", "pydefect, finite-size charge corrections, 23 runs: 3 to 5 s each on 4 vCPUs (AMD EPYC), summing to 75 s.", "Its runs, timed or not, include those on the perfect crystal, and any on an element, but not those behind its hull of competing phases."]}}